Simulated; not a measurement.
{"formula": "Pa2O5", "space_group": "C2/c", "property": "electric field gradients and quadrupole couplings", "method": {"name": "r²SCAN", "program": "dft", "known_error": "In our tests on 74 crystals, 83 quadrupole couplings of various elements lay typically 10% from the measured ones, and within 25% four times in five, though small ones can be far off."}, "notes": ["The gradients are for atoms at rest. Vzz is the tensor's principal value of largest size. A coupling is the size of eQVzz/h, for the isotope's tabulated quadrupole moment Q (Stone, IAEA, INDC(NDS)-0833, 2021). A site's number counts its element's sites in the structure's order. The gradients are calculated with harder PAW data than usual, which can change the gradients at elements other than Pa by about a tenth.", "Spin–orbit coupling is left out, which can move the gradients at and beside Pa. In our tests it moved some heavy elements' by next to nothing, and Bi's in Bi₂Se₃ by over half.", "The remaining notes are on the crystal's structure and ground state.", "Few compounds of Pa have been made, so a missing competing phase is likelier than usual.", "Where empty 5f levels set the gap, that in r²SCAN can be far narrower than a hybrid functional's, and we haven't tested it against measurement.", "With spin–orbit coupling a gap in r²SCAN is usually too narrow, so it needn't be nearer the real one than the gap without."], "caution": "Some of these results are doubtful; see the notes after them.", "values": {"sites": {"Pa1": {"Vzz_1e21_V_per_m2": -52.7, "asymmetry": 0.9, "Vzz_axis": "at 39° to its shortest bond (to O)"}, "Pa2": {"Vzz_1e21_V_per_m2": -20.1, "asymmetry": 0.85, "Vzz_axis": "towards a neighbouring O"}, "O1": {"Vzz_1e21_V_per_m2": 1.51, "asymmetry": 0.63, "isotope": "17O", "quadrupole_coupling_size_MHz": 0.933, "highest_NQR_line_MHz": 0.262}, "O2": {"Vzz_1e21_V_per_m2": 2.45, "asymmetry": 0.93, "isotope": "17O", "quadrupole_coupling_size_MHz": 1.52, "highest_NQR_line_MHz": 0.406}, "O3": {"Vzz_1e21_V_per_m2": 1.31, "asymmetry": 0.51, "isotope": "17O", "quadrupole_coupling_size_MHz": 0.814, "highest_NQR_line_MHz": 0.233}}}, "structure": {"cell": {"a": 9.297, "b": 6.839, "c": 8.038, "beta": 115.24}, "sites": [["Pa", "4a", 0, 0, 0], ["Pa", "4e", 0, 0.4665, 0.25], ["O", "4e", 0, 0.1184, 0.25], ["O", "8f", 0.0085, 0.3069, 0.9591], ["O", "8f", 0.2392, 0.4735, 0.3643]], "relaxed_in": "r²SCAN", "starting_structure": "a guess, made by putting other elements into another crystal's structure, and relaxing or resizing it with learned potentials"}, "ground_state": {"method": "r²SCAN", "program": "dft", "energy_above_hull_meV_per_atom": 46, "magnetic_order": "none"}, "notes_on_the_results": {"notes": ["Where the asymmetry is near 1, Vzz's sign and axis say little.", "The remaining notes are on the crystal's structure and ground state.", "The crystal lies 46 meV per atom above another structure of this formula, one from our own calculations in space group R-3m."]}, "run_times": {"this_property": ["r²SCAN single point with electric field gradients (14 atoms, 192 k-points, 800 eV cutoff): 75 s on 16 vCPUs (Intel Xeon)."]}}